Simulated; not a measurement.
{"formula": "Rb2ZnCl4", "space_group": "Pnma", "property": "refractive index and optical absorption", "method": {"name": "r²SCAN+rVV10 by independent particles, moved to HSE06's gap, without excitons, local fields, phonons or spin–orbit coupling", "program": "dft", "known_error": "In our tests on 54 crystals with direct gaps over 1.2 eV, it missed the refractive index measured below the gap by 3% on average, while Abbe numbers were about a quarter too high, and absorption near the edge was often only half the measured."}, "notes": ["The onsets rest on HSE06's gap, which is too narrow in such halides, and leave out excitons, which lower a real edge and so take back part of that error. In our tests on five, that gap lay from 1.5 eV under the measured edge of absorption to 0.3 above it.", "The remaining notes are on the crystal's structure and ground state.", "The gap of a halide in r²SCAN+rVV10 is typically 25 to 35% too narrow, by our tests."], "structure": {"cell": {"a": 9.227, "b": 7.094, "c": 12.514}, "sites": [["Rb", "4c", 0.0199, 0.25, 0.1743], ["Rb", "4c", 0.3728, 0.25, 0.9134], ["Zn", "4c", 0.2737, 0.25, 0.5766], ["Cl", "4c", 0.0163, 0.25, 0.9088], ["Cl", "4c", 0.1851, 0.25, 0.4077], ["Cl", "8d", 0.1758, 0.5061, 0.6543]], "relaxed_in": "r²SCAN+rVV10", "starting_structure": "a calculated one from the Materials Project"}, "values": {"refractive_index_at_long_wavelengths": 1.63, "electronic_permittivity": 2.67, "refractive_index_at_589_nm": 1.65, "refractive_index_at_589_nm_by_polarisation": {"along a": 1.66, "along b": 1.65, "along c": 1.65}, "birefringence_at_long_wavelengths": 0.018, "birefringence_at_589_nm": 0.019, "abbe_number": 48, "onset_of_direct_absorption_at_1_per_μm_eV": 6.08, "onset_above_band_gap_eV": 0.1, "onset_of_direct_absorption_at_10_per_μm_eV": 6.83, "direct_absorption_at_589_nm_per_μm": 0, "efficiency_of_an_ideal_solar_cell_0.5_μm_thick_by_direct_absorption_percent": 0.0}, "ground_state": {"method": "r²SCAN+rVV10", "program": "dft", "energy_above_hull_meV_per_atom": 0, "magnetic_order": "none"}, "notes_on_the_results": {"notes": ["Every transition is moved up by 0.83 eV, which makes the least direct gap 5.98 eV, as in HSE06. That is also its band gap.", "The transition across r²SCAN+rVV10's least direct gap, at Γ, is allowed: its Kane energy 2|p|²/m is 1.97 eV, as a mean over polarisations (0.00 along a, 5.9 along b and 0.00 along c).", "Some polarisation reaches 1 per μm at 5.99 eV, and at 6.31 eV all of them do, a spread of 0.32 eV. By axis, it is first reached at 6.31 eV along a, 5.99 eV along b and 6.18 eV along c.", "Up to 13 eV, the mean ε₂, smoothed by 0.1 eV, has peaks of 1.8 at 7.8 eV and 4.2 at 9.3 eV.", "The remaining notes are on the crystal's structure and ground state.", "The crystal's relaxation began in space group Pna2_1 with 28 atoms in the primitive cell, and ended within 0.03 Å of the higher symmetry of space group Pnma."]}, "run_times": {"this_property": ["HSE06 single point with band energies (28 atoms, 8 k-points, bands at 4 k-points): 23 s on 32 vCPUs (AMD EPYC).", "r²SCAN+rVV10 single point with independent-particle optics (28 atoms, 24 k-points, 260 bands, k·p interpolation between the k-points): 75 s on 16 vCPUs (AMD EPYC).", "r²SCAN+rVV10 single point with independent-particle optics (28 atoms, 24 k-points, 1 k-point for the optics, 79 empty bands): 38 s on 16 vCPUs (AMD EPYC).", "Together these used 42 vCPU-minutes."]}}